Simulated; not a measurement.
{"formula": "HfReSi2", "space_group": "Pbam", "property": "electric field gradients and quadrupole couplings", "method": {"name": "r²SCAN", "program": "dft", "known_error": "In our tests on 74 crystals, 83 quadrupole couplings of various elements lay typically 10% from the measured ones, and within 25% four times in five, though small ones can be far off."}, "notes": ["The gradients are for atoms at rest. Vzz is the tensor's principal value of largest size. A coupling is the size of eQVzz/h, for the isotope's tabulated quadrupole moment Q (Stone, IAEA, INDC(NDS)-0833, 2021). A site's number counts its element's sites in the structure's order. The gradients are calculated with harder PAW data than usual, which can change the gradients at elements other than Re by about a tenth.", "Spin–orbit coupling is left out, which can move the gradients at and beside Hf and Re. In our tests it moved some heavy elements' by next to nothing, and Bi's in Bi₂Se₃ by over half."], "caution": "Some of these results are doubtful; see the notes after them.", "structure": {"cell": {"a": 9.14, "b": 10.021, "c": 8.066}, "sites": [["Hf", "4g", 0.1704, 0.1792, 0], ["Hf", "8i", 0.1751, 0.4513, 0.2471], ["Re", "4e", 0, 0, 0.2443], ["Re", "8i", 0.0853, 0.7382, 0.2494], ["Si", "4g", 0.0342, 0.6145, 0], ["Si", "4g", 0.1309, 0.8978, 0], ["Si", "4h", 0.0351, 0.6148, 0.5], ["Si", "4h", 0.1229, 0.9048, 0.5], ["Si", "8i", 0.166, 0.1807, 0.3542]], "relaxed_in": "r²SCAN", "starting_structure": "a calculated one from the Materials Project"}, "values": {"sites": {"Hf1": {"Vzz_1e21_V_per_m2": -4.54, "asymmetry": 0.69, "isotope": "177Hf", "quadrupole_coupling_size_MHz": 370, "highest_NQR_line_MHz": 75.3}, "Hf2": {"Vzz_1e21_V_per_m2": 18.3, "asymmetry": 0.08, "isotope": "177Hf", "quadrupole_coupling_size_MHz": 1490, "highest_NQR_line_MHz": 319}, "Re1": {"Vzz_1e21_V_per_m2": 12.9, "asymmetry": 1.0, "isotope": "187Re", "quadrupole_coupling_size_MHz": 607, "highest_NQR_line_MHz": 161}, "Re2": {"Vzz_1e21_V_per_m2": -8.79, "asymmetry": 0.34, "Vzz_axis": "at 82° to its shortest bond (to Si)", "isotope": "187Re", "quadrupole_coupling_size_MHz": 412, "highest_NQR_line_MHz": 121}, "Si1": {"Vzz_1e21_V_per_m2": -3.04, "asymmetry": 0.36}, "Si2": {"Vzz_1e21_V_per_m2": -2.72, "asymmetry": 0.51}, "Si3": {"Vzz_1e21_V_per_m2": 5.43, "asymmetry": 0.88}, "Si4": {"Vzz_1e21_V_per_m2": -4.21, "asymmetry": 0.61}, "Si5": {"Vzz_1e21_V_per_m2": 3.0, "asymmetry": 0.52}}}, "ground_state": {"method": "r²SCAN", "program": "dft", "energy_above_hull_meV_per_atom": 57, "magnetic_order": "none"}, "notes_on_the_results": {"notes": ["By Löwdin's projections, Re1's d orbitals hold 6.25 electrons, and dxy + dx²−y² − (dxz + dyz)/2 − dz² is −0.15, with z along the axis of Vzz; Re2's d orbitals hold 6.28 electrons, and dxy + dx²−y² − (dxz + dyz)/2 − dz² is +0.10, with z along the axis of Vzz. These counts move charge from anions to cations, so they compare only between sites with like neighbours, and to about 0.03 electron. A positive imbalance makes Vzz more positive, but uneven p orbitals, which aren't counted, often outweigh it.", "At Hf1, Hf2, Si1, Si2, Si3, Si4 and Si5, a coarser mesh of k-points may change the gradient by up to a quarter, or by 0.04 × 10²¹ V/m² where it is small.", "Where the asymmetry is near 1, Vzz's sign and axis say little."]}, "run_times": {"this_property": ["r²SCAN single point with electric field gradients, 2 runs (48 atoms, 800 eV cutoff): 5.6 min (72 k-points) and 7.7 min (150 k-points) on 16 vCPUs (Intel Xeon).", "r²SCAN single point (48 atoms, 120 k-points): 2.0 min on 16 vCPUs (Intel Xeon).", "Together these used 4.1 vCPU-hours."]}}